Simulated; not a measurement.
{"formula": "Y3Ni7Ge4", "space_group": "C2/m", "property": "plasma frequency and Fermi velocity", "method": {"name": "r²SCAN", "program": "The DFT code and BoltzTraP2 26.3.1", "known_error": "In our tests on 28 metals, its plasma frequencies missed the measured ones by 13% in the median and were mostly too high, most of all in the magnets Fe and FeSn, at 1.7 and 2.6 times the measured."}, "notes": ["BoltzTraP2 interpolated the bands from 787 irreducible k-points. The sums over the Fermi surface are at 300 K, without spin–orbit coupling. The plasma frequency is Drude's, unscreened. All electrons are taken to have one mean free path λ, which isn't calculated. Correlations that make electrons heavier are left out."], "structure": {"cell": {"a": 14.943, "b": 3.987, "c": 8.794, "beta": 125.99}, "sites": [["Y", "2a", 0, 0, 0], ["Y", "4i", 0.3193, 0, 0.3107], ["Ni", "2c", 0, 0, 0.5], ["Ni", "4i", 0.128, 0, 0.8577], ["Ni", "4i", 0.315, 0, 0.6683], ["Ni", "4i", 0.4989, 0, 0.7181], ["Ge", "4i", 0.119, 0, 0.3995], ["Ge", "4i", 0.3318, 0, 0.9675]], "relaxed_in": "r²SCAN", "starting_structure": "a calculated one from the Alexandria database"}, "values": {"plasma_frequency_eV": 2.83, "rms_fermi_velocity_1e5_m_per_s": 2.79, "resistivity_times_mean_free_path_1e-16_ohm_m2": 18.3, "lowest_plasma_frequency_eV": 2.2, "highest_plasma_frequency_eV": 3.53, "resistivity_times_mean_free_path_along_best_axis_1e-16_ohm_m2": 12.4, "resistivity_times_mean_free_path_along_worst_axis_1e-16_ohm_m2": 28.6}, "ground_state": {"method": "r²SCAN", "program": "dft", "energy_above_hull_meV_per_atom": 43, "magnetic_order": "none"}, "notes_on_the_results": {"notes": ["The plasma frequency is 3.53 eV along b, 2.61 at 13° from c and 2.20 at 13° from the normal to the bc plane, with a root mean square of 2.83. On their own k-mesh, these sums have 0.60 states per eV and atom at the Fermi level.", "The resistivity times λ is 12.4 × 10⁻¹⁶ Ω m² along b, 20.7 at 3° from c and 28.6 at 3° from the normal to the bc plane, with a harmonic mean of 18.3."]}, "run_times": {"this_property": ["r²SCAN single point with band energies, 5 runs (14 atoms, 240 k-points): from 17 s (bands at 111 k-points) to 61 s (bands at 320 k-points) on 16 vCPUs (AMD EPYC), summing to 2.9 min.", "BoltzTraP2, band interpolation and Boltzmann transport, 3 runs (14 atoms): from 5 s (9 bands, 111 irreducible k-points) to 7 s (10 bands, 787 irreducible k-points) on 4 vCPUs (AMD EPYC), summing to 18 s.", "Together these used 47 vCPU-minutes."]}}